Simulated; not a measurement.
{"formula": "Ca2AgRuO6", "space_group": "R3", "property": "phonon spectrum", "method": {"name": "harmonic phonons by finite displacements in r²SCAN", "program": "The DFT code for the forces and phonopy 4.13 for the dynamical matrices, with our own scripts for the force constants, their interpolation and the sums", "known_error": "In our tests of r²SCAN on magnetic insulators, mostly with a U, the highest optical frequency at Γ, without any longitudinal shift, was typically 1% from the measured one and at worst 35% (17 crystals), and the entropy, which lacks the spins' part, up to 22% too low (4). Those tests had phonopy's usual interpolation, and not this one, which hasn't been tested against measurement. It's least sure for the softest sound waves, which it can make too stiff or too soft, and so for the displacements, above all in layers, chains or molecules."}, "notes": ["The force constants are from frozen waves at 4 distinct wavevectors, on a superlattice that is at least 11 Å across.", "The sums over the modes are given whether or not the crystal survives to each temperature, and leave out anharmonicity, thermal expansion and the spins' part.", "The forces are those of its calculated ferrimagnetic order at 0 K.", "An instability between the calculated wavevectors could be missed, as could a weak one to a uniform strain.", "The Debye temperature is that of a Debye spectrum with the same mean frequency, and can lie far from the usual one, which rests on the sound waves.", "Wavevectors q are in the reciprocal axes of the conventional cell.", "The remaining notes are on the crystal's structure and ground state.", "r²SCAN can choose the wrong magnetic order, or give one to a crystal that really has none."], "caution": "Some of these results are doubtful; see the notes after them.", "structure": {"cell": {"a": 5.604, "c": 13.826}, "sites": [["Ag", "3a", 0, 0, 0], ["Ca", "3a", 0, 0, 0.2308], ["Ca", "3a", 0, 0, 0.7328], ["Ru", "3a", 0, 0, 0.5077], ["O", "9b", 0.0356, 0.7497, 0.6], ["O", "9b", 0.0769, 0.3458, 0.1086]], "relaxed_in": "r²SCAN", "starting_structure": "a calculated one from the Alexandria database"}, "values": {"has_imaginary_modes": false, "highest_frequency_cm-1": 629, "optical_frequencies_at_gamma_cm-1": [145, 169, 169, 169, 194, 194, 220, 220, 227, 256, 256, 284, 284, 307, 330, 362, 362, 368, 440, 440, 442, 479, 479, 535, 570, 570, 599], "frequencies_at_zone_boundary_cm-1": {"q = (1/2, 0, 1/2)": [72, 82, 88, 103, 131, 146, 172, 188, 203, 211, 225, 233, 246, 265, 285, 309, 325, 338, 348, 369, 392, 421, 447, 452, 489, 503, 511, 579, 603, 615], "q = (0, 1/2, 1)": [73, 90, 96, 111, 116, 127, 147, 169, 179, 196, 233, 241, 260, 276, 299, 313, 323, 342, 356, 373, 408, 428, 433, 454, 488, 508, 532, 558, 572, 592], "q = (0, 0, 3/2)": [87, 87, 93, 107, 107, 115, 154, 196, 196, 225, 244, 244, 263, 263, 309, 312, 312, 349, 349, 349, 408, 439, 439, 444, 484, 484, 545, 569, 569, 629]}, "dispersion_cm-1": {"(ζ, 0, 0)": {"ζ = 0": [0, 0, 0, 145, 169, 169, 169, 194, 194, 220, 220, 227, 256, 256, 284, 284, 307, 330, 362, 362, 368, 440, 440, 442, 479, 479, 535, 570, 570, 599], "ζ = 3/4*": [65, 72, 100, 116, 124, 142, 163, 173, 187, 220, 236, 247, 252, 267, 296, 312, 318, 338, 350, 380, 391, 431, 438, 445, 487, 495, 531, 569, 580, 613], "ζ = 3/2": [73, 90, 96, 111, 116, 127, 147, 169, 179, 196, 233, 241, 260, 276, 299, 313, 323, 342, 356, 373, 408, 428, 433, 454, 488, 508, 532, 558, 572, 592]}, "(ζ, ζ, 0)": {"ζ = 0": [0, 0, 0, 145, 169, 169, 169, 194, 194, 220, 220, 227, 256, 256, 284, 284, 307, 330, 362, 362, 368, 440, 440, 442, 479, 479, 535, 570, 570, 599], "ζ = 1/3*": [78, 82, 95, 110, 115, 131, 142, 182, 197, 213, 228, 247, 253, 261, 301, 313, 325, 333, 357, 376, 394, 424, 438, 450, 498, 501, 523, 569, 591, 598], "ζ = 1/2": [73, 90, 96, 111, 116, 127, 147, 169, 179, 196, 233, 241, 260, 276, 299, 313, 323, 342, 356, 373, 408, 428, 433, 454, 488, 508, 532, 558, 572, 592]}, "(0, 0, ζ)": {"ζ = 0": [0, 0, 0, 145, 169, 169, 169, 194, 194, 220, 220, 227, 256, 256, 284, 284, 307, 330, 362, 362, 368, 440, 440, 442, 479, 479, 535, 570, 570, 599], "ζ = 3/4*": [46, 51, 78, 126, 141, 151, 152, 188, 204, 222, 233, 234, 254, 272, 293, 303, 308, 347, 348, 370, 382, 430, 443, 444, 476, 491, 540, 560, 576, 615], "ζ = 3/2": [87, 87, 93, 107, 107, 115, 154, 196, 196, 225, 244, 244, 263, 263, 309, 312, 312, 349, 349, 349, 408, 439, 439, 444, 484, 484, 545, 569, 569, 629]}}, "density_of_states": {"bin_width_cm-1": 40, "percent_of_modes": [0, 5, 9, 8, 8, 8, 9, 8, 8, 7, 6, 4, 7, 3, 7, 2]}, "mean_frequency_cm-1": 311, "mean_frequency_by_element_cm-1": {"Ag": 148, "Ca": 207, "Ru": 234, "O": 385}, "debye_temperature_of_the_mean_frequency_K": 596, "widest_gap_cm-1": 18, "branch_groups": [{"branches": 21, "range_cm-1": [0, 408], "kinetic_energy_percent": {"O": 46, "Ca": 28, "Ag": 14, "Ru": 12}}, {"branches": 3, "range_cm-1": [420, 457], "kinetic_energy_percent": {"O": 93}}, {"branches": 3, "range_cm-1": [475, 545], "kinetic_energy_percent": {"O": 94}}, {"branches": 3, "range_cm-1": [558, 629], "kinetic_energy_percent": {"O": 92}}], "zero_point_energy_meV_per_atom": 57.7, "vibrational_free_energy_meV_per_atom": {"50 K": 58, "100 K": 56, "200 K": 46, "298 K": 27, "600 K": -67, "1000 K": -248}, "vibrational_entropy_J_per_K_mol_atoms": {"50 K": 1.5, "100 K": 5.4, "200 K": 14.2, "298 K": 21.6, "600 K": 37.1, "1000 K": 49.4}, "isochoric_heat_capacity_J_per_K_mol_atoms": {"50 K": 3.3, "100 K": 8.7, "200 K": 16.6, "298 K": 20.2, "600 K": 23.6, "1000 K": 24.4}, "isochoric_specific_heat_at_298_K_J_per_g_K": 0.526, "mean_on_site_force_constant_N_per_m": {"Ag": 177, "Ca": 120, "Ru": 465, "O": 158}, "rms_displacement_along_one_axis_at_298_K_Å": {"Ag": 0.08, "Ca": 0.096, "Ru": 0.071, "O": 0.096}, "rms_displacement_along_one_axis_at_0_K_Å": {"Ag": 0.036, "Ca": 0.05, "Ru": 0.033, "O": 0.059}, "rms_displacement_by_axis_at_298_K_Å": {"Ag": {"c": 0.086, "perpendicular to c": 0.076}, "Ca": {"c": 0.108, "perpendicular to c": 0.09}, "Ru": {"c": 0.076, "perpendicular to c": 0.068}, "O": {"c": 0.101, "perpendicular to c": 0.093}}}, "ground_state": {"method": "r²SCAN", "program": "dft", "energy_above_hull_meV_per_atom": 80, "magnetic_order": "ferrimagnetic"}, "notes_on_the_results": {"notes": ["For the interpolation, each force constant is shared among its pair's periodic images, with weights that fall as the seventh power of their distance, and the shares are then adjusted to meet Born and Huang's conditions of rotational invariance and zero stress. That leaves the modes at the superlattice's own wavevectors as they were calculated.", "With so small a gap the electrons are smeared by 0.15 eV, as a metal's are, which can put some of them across it.", "The band gap in r²SCAN is too small for Born charges, so the LO–TO splitting is left out near Γ, and the top of each band of modes may be too low. So may the highest frequency, and any gap between the bands may be too wide or not be real.", "The zone's boundary is listed only where a wave doubles the cell. The softest mode there has 35% of its kinetic energy on O, 24% on Ca, 24% on Ag and 17% on Ru. O moves furthest.", "The dispersion's lines are in the reciprocal axes of the conventional cell, and run from Γ up to the wave that doubles the primitive cell. A point with * is interpolated, which is least sure for the lowest branches, and can make a real mode imaginary, or an imaginary one real. Without the LO–TO splitting, its longitudinal modes may be too low at ζ = 0, and any interpolated point is less sure.", "The remaining notes are on the crystal's structure and ground state.", "Without a U, the gap in r²SCAN of a compound with moments on an open d shell can be several times too narrow.", "The ground state leaves out spin–orbit coupling, which is strong on Ru, and can change or remove the moments, and with them the order and any gap."]}, "run_times": {"this_property": ["r²SCAN single point, 93 runs (spin-polarised): from 19 s (10 atoms, 8×8×8 k-mesh) to 91 s (20 atoms, 256 k-points) on 16 vCPUs, summing to 93 min.", "phonopy, phonon spectrum and thermal properties from given force constants (10 atoms): 2 s on 4 vCPUs (AMD EPYC).", "phonopy, phonon spectrum and thermal properties from given force constants (10 atoms): 4 s on 1 vCPU (Intel Xeon).", "phonopy, phonon density of states from given force constants (10 atoms): 2 s on 1 vCPU (Intel Xeon).", "phonopy, phonon dispersion from given force constants (10 atoms): 1 s on 1 vCPU (Intel Xeon).", "Together these used 25 vCPU-hours."]}}